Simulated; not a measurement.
{"material": "amorphous Ho₀.₆Al₀.₄O₁.₅ on GaN", "family": "amorphous insulators on GaN and silicon carbide", "design": {"channel": "GaN", "host": "Ho", "guest": "Al", "share": 0.4, "nitrogen": 0}, "what": "one periodic stack of amorphous Ho₀.₆Al₀.₄O₁.₅ and GaN(0001), with two interfaces", "formula": "Al18Ga120Ho26H18N120O75", "method": "Quenched from the melt with the learned potential PET-MAD, and partly relaxed in r²SCAN (our DFT code) with the channel's inner planes held. The barriers use this stack's line-up, HSE06 edges for the channel, and dielectric-dependent PBE0 edges for the vibrating glass. The channel is two mirrored halves, whose backs are capped with hydrogen and face each other across a gap.", "check_against_measurements": {"summary": "Barriers for holes were compared with 18 photoemission values from three groups, mostly of simple oxides on GaN. A change of insulator within one group's values was 0.63 eV off, against 1.03 eV for predicting no change, but among the metal oxides alone it was hardly better than predicting no change. Barriers for electrons failed the same check (1.6 eV off, no better than no change), and oxynitrides, the interface's own dipole and the other properties are unchecked.", "properties": {"barrier for holes": {"bar": "missed, with an error in a change of 0.63 eV, where 0.5 was allowed and predicting no change gives 1.03", "least_change_taken_as_resolved": "0.65 eV"}}, "failed": {"barrier for electrons": "an error in a change of 1.63 eV, against a bar of 0.50 and 1.60 for predicting no change"}}, "known_limit": "Against 12 measured cases on GaN and SiC, ten of this method's conduction edges were within about 0.8 eV, as often high as low. MgO's was about 3 eV too low, and that of an oxide of Al and Ti 1.5 eV too high. So a change in the barrier for electrons between insulators was no better than predicting none. Where our DFT code holds a lanthanide's 4f shell in the core, it uses pslibrary's PAW files with an added f projector. That projector was set by agreement with VASP, so a repeat in VASP isn't wholly independent.", "caveats": ["The learned potential treated Ho as Y. DFT has Ho with its 4f shell in the core, so the edges leave out any 4f levels.", "By our own rule, a cell is partly crystallised if its cations' strongest Bragg peak is over half a perfect crystal's. Glassy ones have 0.15 to 0.4 of it, and some lie between.", "The hybrid's gaps of these glasses can miss those of real films by about 2 eV either way. Silica's is 9.9 eV against a measured 8.9 (Afanas'ev and Stesmans, 2000), and MgO's barriers on GaN are 2.3 eV for holes and 0.1 for electrons, against a measured 1.2 and 2.8 (Supardan and colleagues, 2019)."], "quench_ps": 13.8, "partly_crystallised": false, "strongest_bragg_peak_of_the_cations": 0.326, "barriers_ev": {"electrons": 1.542, "holes": 1.441}, "r2scan_gap_at_one_k_point_ev": 2.258, "largest_force_left_ev_angstrom": 0.087, "structure_from_learned_potential": {"lattice_angstrom": [[9.567, 5.524, 0.0], [-9.567, 5.524, 0.0], [0.0, 0.0, 45.535]], "sites_fractional": [["Ga", 0.9967, 0.4982, 0.6161], ["Ga", 0.1556, 0.8269, 0.6197], ["Ga", 0.9926, 0.9952, 0.6128], ["Ga", 0.1676, 0.3369, 0.6161], ["Ga", 0.3363, 0.6633, 0.6161], ["Ga", 0.3279, 0.1623, 0.6164], ["Ga", 0.4959, 0.4909, 0.6126], ["Ga", 0.6674, 0.8376, 0.6153], ["Ga", 0.4933, 0.996, 0.6172], ["Ga", 0.6634, 0.3306, 0.6174], ["Ga", 0.8237, 0.6608, 0.6153], ["Ga", 0.8313, 0.1659, 0.6168], ["N", 0.1677, 0.6667, 0.6043], ["N", 0.324, 0.9915, 0.6034], ["N", 0.1632, 0.1666, 0.6025], ["N", 0.333, 0.4991, 0.6005], ["N", 0.4977, 0.8332, 0.602], ["N", 0.4965, 0.3233, 0.6009], ["N", 0.6613, 0.6667, 0.6021], ["N", 0.83, 0.0023, 0.6003], ["N", 0.6622, 0.1632, 0.6035], ["N", 0.8284, 0.4956, 0.6015], ["N", 0.9942, 0.8263, 0.6017], ["N", 0.9981, 0.3327, 0.6026], ["Ga", 0.1671, 0.6675, 0.5602], ["Ga", 0.3318, 0.9982, 0.56], ["Ga", 0.1671, 0.1675, 0.5592], ["Ga", 0.333, 0.5002, 0.5583], ["Ga", 0.4997, 0.8336, 0.5593], ["Ga", 0.4999, 0.3311, 0.5586], ["Ga", 0.6665, 0.6674, 0.5589], ["Ga", 0.8326, 0.0008, 0.5583], ["Ga", 0.666, 0.1662, 0.5599], ["Ga", 0.8324, 0.4989, 0.5591], ["Ga", 1.0, 0.8318, 0.559], ["Ga", 0.9997, 0.3331, 0.5595], ["N", 0.0, 0.5, 0.5451], ["N", 0.1667, 0.8333, 0.5451], ["N", 0.0, 0.0, 0.5451], ["N", 0.1667, 0.3333, 0.5451], ["N", 0.3333, 0.6667, 0.5451], ["N", 0.3333, 0.1667, 0.5451], ["N", 0.5, 0.5, 0.5451], ["N", 0.6667, 0.8333, 0.5451], ["N", 0.5, 0.0, 0.5451], ["N", 0.6667, 0.3333, 0.5451], ["N", 0.8333, 0.6667, 0.5451], ["N", 0.8333, 0.1667, 0.5451], ["Ga", 0.0, 0.5, 0.5021], ["Ga", 0.1667, 0.8333, 0.5021], ["Ga", 0.0, 0.0, 0.5021], ["Ga", 0.1667, 0.3333, 0.5021], ["Ga", 0.3333, 0.6667, 0.5021], ["Ga", 0.3333, 0.1667, 0.5021], ["Ga", 0.5, 0.5, 0.5021], ["Ga", 0.6667, 0.8333, 0.5021], ["Ga", 0.5, 0.0, 0.5021], ["Ga", 0.6667, 0.3333, 0.5021], ["Ga", 0.8333, 0.6667, 0.5021], ["Ga", 0.8333, 0.1667, 0.5021], ["N", 0.1667, 0.6667, 0.488], ["N", 0.3333, 1.0, 0.488], ["N", 0.1667, 0.1667, 0.488], ["N", 0.3333, 0.5, 0.488], ["N", 0.5, 0.8333, 0.488], ["N", 0.5, 0.3333, 0.488], ["N", 0.6667, 0.6667, 0.488], ["N", 0.8333, 1.0, 0.488], ["N", 0.6667, 0.1667, 0.488], ["N", 0.8333, 0.5, 0.488], ["N", 0.0, 0.8333, 0.488], ["N", 1.0, 0.3333, 0.488], ["Ga", 0.1667, 0.6667, 0.4451], ["Ga", 0.3333, 1.0, 0.4451], ["Ga", 0.1667, 0.1667, 0.4451], ["Ga", 0.3333, 0.5, 0.4451], ["Ga", 0.5, 0.8333, 0.4451], ["Ga", 0.5, 0.3333, 0.4451], ["Ga", 0.6667, 0.6667, 0.4451], ["Ga", 0.8333, 1.0, 0.4451], ["Ga", 0.6667, 0.1667, 0.4451], ["Ga", 0.8333, 0.5, 0.4451], ["Ga", 0.0, 0.8333, 0.4451], ["Ga", 1.0, 0.3333, 0.4451], ["N", 0.0, 0.5, 0.431], ["N", 0.1667, 0.8333, 0.431], ["N", 0.0, 0.0, 0.431], ["N", 0.1667, 0.3333, 0.431], ["N", 0.3333, 0.6667, 0.431], ["N", 0.3333, 0.1667, 0.431], ["N", 0.5, 0.5, 0.431], ["N", 0.6667, 0.8333, 0.431], ["N", 0.5, 0.0, 0.431], ["N", 0.6667, 0.3333, 0.431], ["N", 0.8333, 0.6667, 0.431], ["N", 0.8333, 0.1667, 0.431], ["Ga", 0.0, 0.5, 0.388], ["Ga", 0.1667, 0.8333, 0.388], ["Ga", 0.0, 0.0, 0.388], ["Ga", 0.1667, 0.3333, 0.388], ["Ga", 0.3333, 0.6667, 0.388], ["Ga", 0.3333, 0.1667, 0.388], ["Ga", 0.5, 0.5, 0.388], ["Ga", 0.6667, 0.8333, 0.388], ["Ga", 0.5, 0.0, 0.388], ["Ga", 0.6667, 0.3333, 0.388], ["Ga", 0.8333, 0.6667, 0.388], ["Ga", 0.8333, 0.1667, 0.388], ["N", 0.1667, 0.6667, 0.374], ["N", 0.3333, 1.0, 0.374], ["N", 0.1667, 0.1667, 0.374], ["N", 0.3333, 0.5, 0.374], ["N", 0.5, 0.8333, 0.374], ["N", 0.5, 0.3333, 0.374], ["N", 0.6667, 0.6667, 0.374], ["N", 0.8333, 1.0, 0.374], ["N", 0.6667, 0.1667, 0.374], ["N", 0.8333, 0.5, 0.374], ["N", 0.0, 0.8333, 0.374], ["N", 1.0, 0.3333, 0.374], ["H", 0.3333, 1.0, 0.3516], ["H", 0.1667, 0.1667, 0.3516], ["H", 0.3333, 0.5, 0.3516], ["H", 0.5, 0.8333, 0.3516], ["H", 0.6667, 0.6667, 0.3516], ["H", 0.6667, 0.1667, 0.3516], ["H", 0.8333, 0.5, 0.3516], ["H", 0.0, 0.8333, 0.3516], ["H", 1.0, 0.3333, 0.3516], ["Ga", 0.0138, 0.5038, 0.9979], ["Ga", 0.1738, 0.8413, 0.9995], ["Ga", 0.0143, 0.0101, 0.0002], ["Ga", 0.1792, 0.3395, 0.0023], ["Ga", 0.3448, 0.6804, 0.9988], ["Ga", 0.3446, 0.1768, 0.0002], ["Ga", 0.507, 0.5075, 0.9981], ["Ga", 0.6788, 0.8444, 0.0009], ["Ga", 0.5069, 0.0145, 0.0003], ["Ga", 0.6707, 0.3457, 0.9997], ["Ga", 0.8479, 0.68, 0.9978], ["Ga", 0.8413, 0.1779, 0.0015], ["N", 0.1738, 0.6733, 0.0131], ["N", 0.3384, 0.0076, 0.0142], ["N", 0.1778, 0.1729, 0.0151], ["N", 0.3438, 0.5129, 0.0135], ["N", 0.5114, 0.8469, 0.0137], ["N", 0.5054, 0.343, 0.0148], ["N", 0.676, 0.674, 0.0128], ["N", 0.846, 0.0109, 0.0139], ["N", 0.6741, 0.1791, 0.0144], ["N", 0.8465, 0.5097, 0.0117], ["N", 0.0092, 0.8427, 0.0145], ["N", 0.011, 0.3408, 0.0147], ["Ga", 0.1673, 0.6672, 0.0563], ["Ga", 0.3336, 0.0008, 0.057], ["Ga", 0.168, 0.1668, 0.0575], ["Ga", 0.3357, 0.5026, 0.0566], ["Ga", 0.5013, 0.835, 0.0567], ["Ga", 0.5005, 0.3346, 0.0571], ["Ga", 0.6679, 0.667, 0.0562], ["Ga", 0.8353, 0.0014, 0.057], ["Ga", 0.6673, 0.1682, 0.057], ["Ga", 0.8358, 0.5018, 0.0558], ["Ga", 0.0009, 0.8342, 0.0569], ["Ga", 0.0014, 0.3349, 0.0573], ["N", 0.0, 0.5, 0.0711], ["N", 0.1667, 0.8333, 0.0711], ["N", 0.0, 0.0, 0.0711], ["N", 0.1667, 0.3333, 0.0711], ["N", 0.3333, 0.6667, 0.0711], ["N", 0.3333, 0.1667, 0.0711], ["N", 0.5, 0.5, 0.0711], ["N", 0.6667, 0.8333, 0.0711], ["N", 0.5, 0.0, 0.0711], ["N", 0.6667, 0.3333, 0.0711], ["N", 0.8333, 0.6667, 0.0711], ["N", 0.8333, 0.1667, 0.0711], ["Ga", 0.0, 0.5, 0.1141], ["Ga", 0.1667, 0.8333, 0.1141], ["Ga", 0.0, 0.0, 0.1141], ["Ga", 0.1667, 0.3333, 0.1141], ["Ga", 0.3333, 0.6667, 0.1141], ["Ga", 0.3333, 0.1667, 0.1141], ["Ga", 0.5, 0.5, 0.1141], ["Ga", 0.6667, 0.8333, 0.1141], ["Ga", 0.5, 0.0, 0.1141], ["Ga", 0.6667, 0.3333, 0.1141], ["Ga", 0.8333, 0.6667, 0.1141], ["Ga", 0.8333, 0.1667, 0.1141], ["N", 0.1667, 0.6667, 0.1281], ["N", 0.3333, 1.0, 0.1281], ["N", 0.1667, 0.1667, 0.1281], ["N", 0.3333, 0.5, 0.1281], ["N", 0.5, 0.8333, 0.1281], ["N", 0.5, 0.3333, 0.1281], ["N", 0.6667, 0.6667, 0.1281], ["N", 0.8333, 1.0, 0.1281], ["N", 0.6667, 0.1667, 0.1281], ["N", 0.8333, 0.5, 0.1281], ["N", 0.0, 0.8333, 0.1281], ["N", 1.0, 0.3333, 0.1281], ["Ga", 0.1667, 0.6667, 0.1711], ["Ga", 0.3333, 1.0, 0.1711], ["Ga", 0.1667, 0.1667, 0.1711], ["Ga", 0.3333, 0.5, 0.1711], ["Ga", 0.5, 0.8333, 0.1711], ["Ga", 0.5, 0.3333, 0.1711], ["Ga", 0.6667, 0.6667, 0.1711], ["Ga", 0.8333, 1.0, 0.1711], ["Ga", 0.6667, 0.1667, 0.1711], ["Ga", 0.8333, 0.5, 0.1711], ["Ga", 0.0, 0.8333, 0.1711], ["Ga", 1.0, 0.3333, 0.1711], ["N", 0.0, 0.5, 0.1852], ["N", 0.1667, 0.8333, 0.1852], ["N", 0.0, 0.0, 0.1852], ["N", 0.1667, 0.3333, 0.1852], ["N", 0.3333, 0.6667, 0.1852], ["N", 0.3333, 0.1667, 0.1852], ["N", 0.5, 0.5, 0.1852], ["N", 0.6667, 0.8333, 0.1852], ["N", 0.5, 0.0, 0.1852], ["N", 0.6667, 0.3333, 0.1852], ["N", 0.8333, 0.6667, 0.1852], ["N", 0.8333, 0.1667, 0.1852], ["Ga", 0.0, 0.5, 0.2281], ["Ga", 0.1667, 0.8333, 0.2281], ["Ga", 0.0, 0.0, 0.2281], ["Ga", 0.1667, 0.3333, 0.2281], ["Ga", 0.3333, 0.6667, 0.2281], ["Ga", 0.3333, 0.1667, 0.2281], ["Ga", 0.5, 0.5, 0.2281], ["Ga", 0.6667, 0.8333, 0.2281], ["Ga", 0.5, 0.0, 0.2281], ["Ga", 0.6667, 0.3333, 0.2281], ["Ga", 0.8333, 0.6667, 0.2281], ["Ga", 0.8333, 0.1667, 0.2281], ["N", 0.1667, 0.6667, 0.2422], ["N", 0.3333, 1.0, 0.2422], ["N", 0.1667, 0.1667, 0.2422], ["N", 0.3333, 0.5, 0.2422], ["N", 0.5, 0.8333, 0.2422], ["N", 0.5, 0.3333, 0.2422], ["N", 0.6667, 0.6667, 0.2422], ["N", 0.8333, 1.0, 0.2422], ["N", 0.6667, 0.1667, 0.2422], ["N", 0.8333, 0.5, 0.2422], ["N", 0.0, 0.8333, 0.2422], ["N", 1.0, 0.3333, 0.2422], ["H", 0.3333, 1.0, 0.2646], ["H", 0.1667, 0.1667, 0.2646], ["H", 0.3333, 0.5, 0.2646], ["H", 0.5, 0.8333, 0.2646], ["H", 0.6667, 0.6667, 0.2646], ["H", 0.6667, 0.1667, 0.2646], ["H", 0.8333, 0.5, 0.2646], ["H", 0.0, 0.8333, 0.2646], ["H", 1.0, 0.3333, 0.2646], ["Ho", 0.5912, 0.134, 0.8678], ["Al", 0.0341, 0.8655, 0.9373], ["O", 0.2661, 0.0909, 0.719], ["O", 0.5233, 0.8045, 0.7086], ["O", 0.3041, 0.1271, 0.6563], ["O", 0.748, 0.8185, 0.8083], ["Ho", 0.5593, 0.7083, 0.7828], ["O", 0.5038, 0.0449, 0.9602], ["O", 0.876, 0.0202, 0.8594], ["O", 0.206, 0.7111, 0.8697], ["O", 0.8133, 0.2456, 0.8413], ["O", 0.0614, 0.2313, 0.9166], ["Ho", 0.4212, 0.7238, 0.869], ["Ho", 0.1877, 0.6889, 0.9296], ["Ho", 0.8718, 0.0444, 0.9346], ["O", 0.3836, 0.052, 0.8455], ["O", 0.0469, 0.0293, 0.9585], ["O", 0.6402, 0.4876, 0.909], ["Al", 0.8499, 0.0168, 0.672], ["Al", 0.0957, 0.148, 0.7838], ["O", 0.0498, 0.4871, 0.9567], ["Al", 0.6639, 0.7606, 0.7134], ["O", 0.11, 0.4981, 0.7877], ["Ho", 0.5339, 0.8877, 0.9355], ["O", 0.9527, 0.6733, 0.7702], ["O", 0.4681, 0.0197, 0.7236], ["Al", 0.2777, 0.4077, 0.8883], ["Ho", 0.9154, 0.1417, 0.736], ["Al", 0.6323, 0.4845, 0.6754], ["O", 0.5884, 0.6184, 0.6892], ["Ho", 0.6037, 0.1688, 0.7605], ["O", 0.0331, 0.148, 0.6925], ["Al", 0.034, 0.6026, 0.7948], ["O", 0.5277, 0.3301, 0.7692], ["O", 0.6175, 0.1312, 0.8064], ["O", 0.5556, 0.9333, 0.8494], ["O", 0.9137, 0.5343, 0.8249], ["O", 0.899, 0.8816, 0.9108], ["O", 0.1703, 0.7798, 0.8017], ["Ho", 0.8417, 0.338, 0.6876], ["O", 0.6972, 0.8667, 0.9599], ["O", 0.3959, 0.6728, 0.6562], ["O", 0.8036, 0.6954, 0.8612], ["O", 0.5234, 0.2059, 0.9122], ["Al", 0.4477, 0.8625, 0.7356], ["O", 0.0956, 0.8023, 0.6611], ["O", 0.4163, 0.5146, 0.8621], ["O", 0.5616, 0.3681, 0.7082], ["O", 0.5191, 0.506, 0.9578], ["O", 0.8091, 0.9321, 0.708], ["Al", 0.208, 0.1879, 0.9373], ["Al", 0.8981, 0.8791, 0.8718], ["O", 0.8463, 0.1949, 0.9613], ["Al", 0.5106, 0.3593, 0.9351], ["O", 0.2086, 0.3913, 0.6547], ["O", 0.2313, 0.5126, 0.9111], ["Al", 0.7666, 0.3443, 0.8166], ["Ho", 0.7603, 0.0257, 0.8203], ["Ho", 0.9456, 0.2426, 0.8756], ["O", 0.5397, 0.8896, 0.7695], ["O", 0.7868, 0.3782, 0.7778], ["Ho", 0.938, 0.8049, 0.8092], ["Ho", 0.1906, 0.8947, 0.7572], ["O", 0.0373, 0.3789, 0.7109], ["Al", 0.3841, 0.0617, 0.9346], ["O", 0.6547, 0.3297, 0.6589], ["Ho", 0.4027, 0.8977, 0.8114], ["O", 0.8452, 0.1691, 0.6579], ["Al", 0.5139, 0.8431, 0.6706], ["Al", 0.1364, 0.3294, 0.6891], ["O", 0.5686, 0.7567, 0.9042], ["Ho", 0.7534, 0.5205, 0.7478], ["Ho", 0.3681, 0.3252, 0.7402], ["O", 0.4038, 0.6866, 0.8189], ["O", 0.3743, 0.9137, 0.9105], ["Ho", 0.1225, 0.0082, 0.6819], ["O", 0.7951, 0.6205, 0.6555], ["O", 0.6545, 0.3646, 0.9601], ["O", 0.6219, 0.3447, 0.8384], ["O", 0.4785, 0.9744, 0.6586], ["O", 0.9813, 0.5086, 0.656], ["O", 0.9032, 0.4098, 0.8958], ["Ho", 0.4649, 0.1465, 0.6879], ["O", 0.0458, 0.7524, 0.9084], ["O", 0.3717, 0.0388, 0.7802], ["Ho", 0.2013, 0.5149, 0.7445], ["O", 0.36, 0.7207, 0.9592], ["O", 0.2691, 0.7407, 0.7403], ["O", 0.3606, 0.1945, 0.9582], ["O", 0.0456, 0.8995, 0.8512], ["O", 0.1966, 0.3224, 0.9625], ["O", 0.2093, 0.0352, 0.9181], ["Ho", 0.609, 0.5079, 0.8649], ["Ho", 0.7564, 0.2899, 0.9321], ["O", 0.3715, 0.5097, 0.769], ["O", 0.7588, 0.1975, 0.7252], ["O", 0.9509, 0.9638, 0.6517], ["O", 0.071, 0.9786, 0.7798], ["O", 0.2464, 0.2529, 0.8054], ["O", 0.1408, 0.249, 0.7507], ["O", 0.1698, 0.848, 0.9591], ["O", 0.1532, 0.3549, 0.8586], ["O", 0.7313, 0.104, 0.9056], ["O", 0.6798, 0.6831, 0.746], ["Al", 0.1226, 0.3918, 0.9389], ["O", 0.6777, 0.8862, 0.6553], ["Ho", 0.9691, 0.6009, 0.8718], ["Ho", 0.2203, 0.9255, 0.8775], ["Ho", 0.2522, 0.458, 0.8163], ["O", 0.8671, 0.5507, 0.7049], ["O", 0.8778, 0.7299, 0.9585], ["Ho", 0.6873, 0.6816, 0.9326], ["Ho", 0.4194, 0.209, 0.8108], ["Al", 0.4055, 0.5277, 0.6732], ["O", 0.4805, 0.4457, 0.6519], ["Al", 0.9501, 0.6372, 0.6716], ["O", 0.3405, 0.3222, 0.9119], ["O", 0.9224, 0.1207, 0.7855], ["O", 0.3065, 0.4406, 0.7057]]}, "structure_after_r2scan": {"lattice_angstrom": [[9.567, 5.524, 0.0], [-9.567, 5.524, 0.0], [0.0, 0.0, 45.535]], "sites_fractional": [["Ga", 0.9937, 0.4944, 0.6169], ["Ga", 0.1531, 0.8234, 0.62], ["Ga", 0.9895, 0.9916, 0.6134], ["Ga", 0.1646, 0.3327, 0.6164], ["Ga", 0.3336, 0.66, 0.6165], ["Ga", 0.3262, 0.1588, 0.6164], ["Ga", 0.4928, 0.4876, 0.6133], ["Ga", 0.6643, 0.8342, 0.616], ["Ga", 0.4908, 0.9923, 0.618], ["Ga", 0.6609, 0.3274, 0.6179], ["Ga", 0.8213, 0.6578, 0.6164], ["Ga", 0.8289, 0.1625, 0.6179], ["N", 0.1649, 0.6629, 0.6047], ["N", 0.3224, 0.9881, 0.6035], ["N", 0.1608, 0.1629, 0.6027], ["N", 0.33, 0.4957, 0.6009], ["N", 0.4953, 0.8299, 0.6023], ["N", 0.4949, 0.3214, 0.6011], ["N", 0.659, 0.6635, 0.6026], ["N", 0.827, 0.9991, 0.6008], ["N", 0.6604, 0.1601, 0.604], ["N", 0.8264, 0.4934, 0.602], ["N", 0.9919, 0.8232, 0.6022], ["N", 0.9953, 0.3292, 0.603], ["Ga", 0.1667, 0.667, 0.5604], ["Ga", 0.3317, 0.9977, 0.5601], ["Ga", 0.1666, 0.167, 0.5594], ["Ga", 0.3327, 0.4998, 0.5586], ["Ga", 0.4995, 0.8334, 0.5595], ["Ga", 0.4999, 0.3309, 0.5588], ["Ga", 0.6664, 0.6671, 0.5592], ["Ga", 0.8322, 0.0006, 0.5586], ["Ga", 0.6658, 0.1659, 0.5603], ["Ga", 0.8321, 0.4987, 0.5595], ["Ga", 0.9996, 0.8313, 0.5593], ["Ga", 0.9992, 0.3326, 0.5598], ["N", 0.0, 0.5, 0.5451], ["N", 0.1667, 0.8333, 0.5451], ["N", 0.0, 0.0, 0.5451], ["N", 0.1667, 0.3333, 0.5451], ["N", 0.3333, 0.6667, 0.5451], ["N", 0.3333, 0.1667, 0.5451], ["N", 0.5, 0.5, 0.5451], ["N", 0.6667, 0.8333, 0.5451], ["N", 0.5, 0.0, 0.5451], ["N", 0.6667, 0.3333, 0.5451], ["N", 0.8333, 0.6667, 0.5451], ["N", 0.8333, 0.1667, 0.5451], ["Ga", 0.0, 0.5, 0.5021], ["Ga", 0.1667, 0.8333, 0.5021], ["Ga", 0.0, 0.0, 0.5021], ["Ga", 0.1667, 0.3333, 0.5021], ["Ga", 0.3333, 0.6667, 0.5021], ["Ga", 0.3333, 0.1667, 0.5021], ["Ga", 0.5, 0.5, 0.5021], ["Ga", 0.6667, 0.8333, 0.5021], ["Ga", 0.5, 0.0, 0.5021], ["Ga", 0.6667, 0.3333, 0.5021], ["Ga", 0.8333, 0.6667, 0.5021], ["Ga", 0.8333, 0.1667, 0.5021], ["N", 0.1667, 0.6667, 0.488], ["N", 0.3333, 1.0, 0.488], ["N", 0.1667, 0.1667, 0.488], ["N", 0.3333, 0.5, 0.488], ["N", 0.5, 0.8333, 0.488], ["N", 0.5, 0.3333, 0.488], ["N", 0.6667, 0.6667, 0.488], ["N", 0.8333, 1.0, 0.488], ["N", 0.6667, 0.1667, 0.488], ["N", 0.8333, 0.5, 0.488], ["N", 0.0, 0.8333, 0.488], ["N", 1.0, 0.3333, 0.488], ["Ga", 0.1667, 0.6667, 0.4451], ["Ga", 0.3333, 1.0, 0.4451], ["Ga", 0.1667, 0.1667, 0.4451], ["Ga", 0.3333, 0.5, 0.4451], ["Ga", 0.5, 0.8333, 0.4451], ["Ga", 0.5, 0.3333, 0.4451], ["Ga", 0.6667, 0.6667, 0.4451], ["Ga", 0.8333, 1.0, 0.4451], ["Ga", 0.6667, 0.1667, 0.4451], ["Ga", 0.8333, 0.5, 0.4451], ["Ga", 0.0, 0.8333, 0.4451], ["Ga", 1.0, 0.3333, 0.4451], ["N", 0.0, 0.5, 0.431], ["N", 0.1667, 0.8333, 0.431], ["N", 0.0, 0.0, 0.431], ["N", 0.1667, 0.3333, 0.431], ["N", 0.3333, 0.6667, 0.431], ["N", 0.3333, 0.1667, 0.431], ["N", 0.5, 0.5, 0.431], ["N", 0.6667, 0.8333, 0.431], ["N", 0.5, 0.0, 0.431], ["N", 0.6667, 0.3333, 0.431], ["N", 0.8333, 0.6667, 0.431], ["N", 0.8333, 0.1667, 0.431], ["Ga", 0.0, 0.5, 0.388], ["Ga", 0.1667, 0.8333, 0.388], ["Ga", 0.0, 0.0, 0.388], ["Ga", 0.1667, 0.3333, 0.388], ["Ga", 0.3333, 0.6667, 0.388], ["Ga", 0.3333, 0.1667, 0.388], ["Ga", 0.5, 0.5, 0.388], ["Ga", 0.6667, 0.8333, 0.388], ["Ga", 0.5, 0.0, 0.388], ["Ga", 0.6667, 0.3333, 0.388], ["Ga", 0.8333, 0.6667, 0.388], ["Ga", 0.8333, 0.1667, 0.388], ["N", 0.1667, 0.6667, 0.374], ["N", 0.3333, 1.0, 0.374], ["N", 0.1667, 0.1667, 0.374], ["N", 0.3333, 0.5, 0.374], ["N", 0.5, 0.8333, 0.374], ["N", 0.5, 0.3333, 0.374], ["N", 0.6667, 0.6667, 0.374], ["N", 0.8333, 1.0, 0.374], ["N", 0.6667, 0.1667, 0.374], ["N", 0.8333, 0.5, 0.374], ["N", 0.0, 0.8333, 0.374], ["N", 1.0, 0.3333, 0.374], ["H", 0.3333, 1.0, 0.3516], ["H", 0.1667, 0.1667, 0.3516], ["H", 0.3333, 0.5, 0.3516], ["H", 0.5, 0.8333, 0.3516], ["H", 0.6667, 0.6667, 0.3516], ["H", 0.6667, 0.1667, 0.3516], ["H", 0.8333, 0.5, 0.3516], ["H", 0.0, 0.8333, 0.3516], ["H", 1.0, 0.3333, 0.3516], ["Ga", 0.0084, 0.5025, 0.9991], ["Ga", 0.1719, 0.8388, 0.9993], ["Ga", 0.0109, 0.0057, 0.0001], ["Ga", 0.1752, 0.3357, 0.0017], ["Ga", 0.339, 0.6752, 0.9985], ["Ga", 0.3398, 0.1721, 0.0001], ["Ga", 0.5029, 0.503, 0.9986], ["Ga", 0.6723, 0.8388, 0.0004], ["Ga", 0.5038, 0.0089, 0.9993], ["Ga", 0.666, 0.3414, 0.9998], ["Ga", 0.8428, 0.6762, 0.9982], ["Ga", 0.8438, 0.1792, 1.0], ["N", 0.1709, 0.6718, 0.0135], ["N", 0.3373, 0.005, 0.014], ["N", 0.1741, 0.1691, 0.0151], ["N", 0.3394, 0.5083, 0.0133], ["N", 0.5067, 0.8422, 0.0136], ["N", 0.5008, 0.3382, 0.015], ["N", 0.6719, 0.6707, 0.013], ["N", 0.842, 0.0083, 0.0126], ["N", 0.6737, 0.1749, 0.0131], ["N", 0.8403, 0.506, 0.0121], ["N", 0.0067, 0.8392, 0.0144], ["N", 0.0088, 0.3391, 0.015], ["Ga", 0.1672, 0.6674, 0.0564], ["Ga", 0.3336, 0.0005, 0.0568], ["Ga", 0.1677, 0.1666, 0.0574], ["Ga", 0.3348, 0.5018, 0.0564], ["Ga", 0.5005, 0.8345, 0.0565], ["Ga", 0.4997, 0.3339, 0.0572], ["Ga", 0.6673, 0.6666, 0.0563], ["Ga", 0.8348, 0.0014, 0.0564], ["Ga", 0.6674, 0.1677, 0.0564], ["Ga", 0.8347, 0.5012, 0.056], ["Ga", 0.0009, 0.8338, 0.0569], ["Ga", 0.0011, 0.3343, 0.0573], ["N", 0.0, 0.5, 0.0711], ["N", 0.1667, 0.8333, 0.0711], ["N", 0.0, 0.0, 0.0711], ["N", 0.1667, 0.3333, 0.0711], ["N", 0.3333, 0.6667, 0.0711], ["N", 0.3333, 0.1667, 0.0711], ["N", 0.5, 0.5, 0.0711], ["N", 0.6667, 0.8333, 0.0711], ["N", 0.5, 0.0, 0.0711], ["N", 0.6667, 0.3333, 0.0711], ["N", 0.8333, 0.6667, 0.0711], ["N", 0.8333, 0.1667, 0.0711], ["Ga", 0.0, 0.5, 0.1141], ["Ga", 0.1667, 0.8333, 0.1141], ["Ga", 0.0, 0.0, 0.1141], ["Ga", 0.1667, 0.3333, 0.1141], ["Ga", 0.3333, 0.6667, 0.1141], ["Ga", 0.3333, 0.1667, 0.1141], ["Ga", 0.5, 0.5, 0.1141], ["Ga", 0.6667, 0.8333, 0.1141], ["Ga", 0.5, 0.0, 0.1141], ["Ga", 0.6667, 0.3333, 0.1141], ["Ga", 0.8333, 0.6667, 0.1141], ["Ga", 0.8333, 0.1667, 0.1141], ["N", 0.1667, 0.6667, 0.1281], ["N", 0.3333, 1.0, 0.1281], ["N", 0.1667, 0.1667, 0.1281], ["N", 0.3333, 0.5, 0.1281], ["N", 0.5, 0.8333, 0.1281], ["N", 0.5, 0.3333, 0.1281], ["N", 0.6667, 0.6667, 0.1281], ["N", 0.8333, 1.0, 0.1281], ["N", 0.6667, 0.1667, 0.1281], ["N", 0.8333, 0.5, 0.1281], ["N", 0.0, 0.8333, 0.1281], ["N", 1.0, 0.3333, 0.1281], ["Ga", 0.1667, 0.6667, 0.1711], ["Ga", 0.3333, 1.0, 0.1711], ["Ga", 0.1667, 0.1667, 0.1711], ["Ga", 0.3333, 0.5, 0.1711], ["Ga", 0.5, 0.8333, 0.1711], ["Ga", 0.5, 0.3333, 0.1711], ["Ga", 0.6667, 0.6667, 0.1711], ["Ga", 0.8333, 1.0, 0.1711], ["Ga", 0.6667, 0.1667, 0.1711], ["Ga", 0.8333, 0.5, 0.1711], ["Ga", 0.0, 0.8333, 0.1711], ["Ga", 1.0, 0.3333, 0.1711], ["N", 0.0, 0.5, 0.1852], ["N", 0.1667, 0.8333, 0.1852], ["N", 0.0, 0.0, 0.1852], ["N", 0.1667, 0.3333, 0.1852], ["N", 0.3333, 0.6667, 0.1852], ["N", 0.3333, 0.1667, 0.1852], ["N", 0.5, 0.5, 0.1852], ["N", 0.6667, 0.8333, 0.1852], ["N", 0.5, 0.0, 0.1852], ["N", 0.6667, 0.3333, 0.1852], ["N", 0.8333, 0.6667, 0.1852], ["N", 0.8333, 0.1667, 0.1852], ["Ga", 0.0, 0.5, 0.2281], ["Ga", 0.1667, 0.8333, 0.2281], ["Ga", 0.0, 0.0, 0.2281], ["Ga", 0.1667, 0.3333, 0.2281], ["Ga", 0.3333, 0.6667, 0.2281], ["Ga", 0.3333, 0.1667, 0.2281], ["Ga", 0.5, 0.5, 0.2281], ["Ga", 0.6667, 0.8333, 0.2281], ["Ga", 0.5, 0.0, 0.2281], ["Ga", 0.6667, 0.3333, 0.2281], ["Ga", 0.8333, 0.6667, 0.2281], ["Ga", 0.8333, 0.1667, 0.2281], ["N", 0.1667, 0.6667, 0.2422], ["N", 0.3333, 1.0, 0.2422], ["N", 0.1667, 0.1667, 0.2422], ["N", 0.3333, 0.5, 0.2422], ["N", 0.5, 0.8333, 0.2422], ["N", 0.5, 0.3333, 0.2422], ["N", 0.6667, 0.6667, 0.2422], ["N", 0.8333, 1.0, 0.2422], ["N", 0.6667, 0.1667, 0.2422], ["N", 0.8333, 0.5, 0.2422], ["N", 0.0, 0.8333, 0.2422], ["N", 1.0, 0.3333, 0.2422], ["H", 0.3333, 1.0, 0.2646], ["H", 0.1667, 0.1667, 0.2646], ["H", 0.3333, 0.5, 0.2646], ["H", 0.5, 0.8333, 0.2646], ["H", 0.6667, 0.6667, 0.2646], ["H", 0.6667, 0.1667, 0.2646], ["H", 0.8333, 0.5, 0.2646], ["H", 0.0, 0.8333, 0.2646], ["H", 1.0, 0.3333, 0.2646], ["Ho", 0.5516, 0.1014, 0.8675], ["Al", 0.0215, 0.8503, 0.9374], ["O", 0.2721, 0.1058, 0.7159], ["O", 0.5068, 0.7898, 0.7098], ["O", 0.3003, 0.1175, 0.6559], ["O", 0.7124, 0.7898, 0.8098], ["Ho", 0.5283, 0.6831, 0.7832], ["O", 0.4967, 0.0306, 0.9589], ["O", 0.8438, 0.9894, 0.8588], ["O", 0.1762, 0.6802, 0.8715], ["O", 0.7703, 0.2084, 0.8435], ["O", 0.0445, 0.204, 0.9149], ["Ho", 0.3917, 0.6939, 0.8685], ["Ho", 0.1731, 0.6656, 0.9298], ["Ho", 0.8571, 0.0223, 0.9351], ["O", 0.348, 0.0153, 0.8451], ["O", 0.0335, 0.0137, 0.9585], ["O", 0.6202, 0.4623, 0.9103], ["Al", 0.8425, 0.0067, 0.6731], ["Al", 0.0662, 0.1178, 0.7845], ["O", 0.0383, 0.487, 0.959], ["Al", 0.6476, 0.7467, 0.7149], ["O", 0.077, 0.4641, 0.7887], ["Ho", 0.5187, 0.868, 0.9329], ["O", 0.9196, 0.644, 0.7731], ["O", 0.4506, 0.0017, 0.7236], ["Al", 0.2338, 0.376, 0.8902], ["Ho", 0.896, 0.129, 0.7363], ["Al", 0.6225, 0.4766, 0.6758], ["O", 0.5755, 0.6069, 0.6902], ["Ho", 0.5757, 0.1469, 0.7608], ["O", 0.0217, 0.1327, 0.6938], ["Al", 0.9914, 0.5594, 0.7971], ["O", 0.494, 0.2951, 0.7696], ["O", 0.5847, 0.1108, 0.8068], ["O", 0.5241, 0.9041, 0.849], ["O", 0.8784, 0.4972, 0.8283], ["O", 0.8784, 0.862, 0.9109], ["O", 0.1371, 0.7384, 0.8035], ["Ho", 0.8294, 0.3289, 0.6886], ["O", 0.6804, 0.8514, 0.9592], ["O", 0.3873, 0.6643, 0.6568], ["O", 0.7577, 0.6609, 0.8647], ["O", 0.4982, 0.1766, 0.9116], ["Al", 0.4238, 0.8433, 0.7363], ["O", 0.0884, 0.7943, 0.6618], ["O", 0.375, 0.4827, 0.8631], ["O", 0.5613, 0.3633, 0.7093], ["O", 0.5086, 0.494, 0.9585], ["O", 0.792, 0.9206, 0.7094], ["Al", 0.1877, 0.1718, 0.9367], ["Al", 0.8616, 0.8467, 0.8721], ["O", 0.8716, 0.2103, 0.9584], ["Al", 0.4893, 0.3411, 0.9364], ["O", 0.1992, 0.3795, 0.6557], ["O", 0.185, 0.4776, 0.9132], ["Al", 0.7259, 0.3102, 0.8182], ["Ho", 0.7277, 0.9972, 0.8204], ["Ho", 0.9096, 0.2081, 0.876], ["O", 0.5121, 0.8652, 0.7709], ["O", 0.7573, 0.3589, 0.7799], ["Ho", 0.8981, 0.7733, 0.8102], ["Ho", 0.1457, 0.8412, 0.7621], ["O", 0.019, 0.3579, 0.7122], ["Al", 0.357, 0.0328, 0.9349], ["O", 0.6473, 0.3233, 0.6594], ["Ho", 0.3707, 0.8653, 0.8118], ["O", 0.8391, 0.162, 0.6593], ["Al", 0.5059, 0.8343, 0.6716], ["Al", 0.1217, 0.3147, 0.6897], ["O", 0.5407, 0.7235, 0.9036], ["Ho", 0.7275, 0.4957, 0.7474], ["Ho", 0.346, 0.3062, 0.74], ["O", 0.3732, 0.6569, 0.8193], ["O", 0.3532, 0.8907, 0.9095], ["Ho", 0.1206, 0.0028, 0.6817], ["O", 0.7882, 0.6124, 0.6566], ["O", 0.6345, 0.342, 0.9605], ["O", 0.5796, 0.3097, 0.84], ["O", 0.4731, 0.9672, 0.6592], ["O", 0.973, 0.4984, 0.657], ["O", 0.8718, 0.3749, 0.8976], ["Ho", 0.458, 0.1393, 0.6889], ["O", 0.0243, 0.727, 0.9102], ["O", 0.3355, 0.9996, 0.7806], ["Ho", 0.1783, 0.4913, 0.7465], ["O", 0.349, 0.711, 0.9591], ["O", 0.2469, 0.7166, 0.7423], ["O", 0.3427, 0.1779, 0.9579], ["O", 0.0054, 0.8538, 0.8523], ["O", 0.1677, 0.3017, 0.9621], ["O", 0.1871, 0.0143, 0.917], ["Ho", 0.5648, 0.4702, 0.8673], ["Ho", 0.7173, 0.2529, 0.9314], ["O", 0.344, 0.4825, 0.7706], ["O", 0.74, 0.1908, 0.7262], ["O", 0.9462, 0.9581, 0.6523], ["O", 0.0391, 0.9458, 0.7821], ["O", 0.2128, 0.2205, 0.8076], ["O", 0.1187, 0.2232, 0.752], ["O", 0.1717, 0.8498, 0.9585], ["O", 0.1142, 0.3288, 0.8591], ["O", 0.707, 0.0675, 0.9083], ["O", 0.6572, 0.6619, 0.7474], ["Al", 0.0656, 0.3535, 0.9413], ["O", 0.6705, 0.8778, 0.6562], ["Ho", 0.9385, 0.5687, 0.8745], ["Ho", 0.1877, 0.8915, 0.8777], ["Ho", 0.222, 0.4269, 0.8177], ["O", 0.8649, 0.5444, 0.7066], ["O", 0.8649, 0.7188, 0.9587], ["Ho", 0.6729, 0.6623, 0.9313], ["Ho", 0.3838, 0.173, 0.8105], ["Al", 0.3917, 0.5159, 0.674], ["O", 0.471, 0.4378, 0.6525], ["Al", 0.9435, 0.628, 0.6726], ["O", 0.3222, 0.3072, 0.9122], ["O", 0.8922, 0.0922, 0.7853], ["O", 0.2909, 0.4285, 0.7067]]}, "definitions": "The barrier for holes is the channel's valence edge less the insulator's, and that for electrons is the insulator's conduction edge less the channel's. By our own rule, the glass's valence edge passes over one filled level for every 20 anions, which in oxides usually puts it 0.2 to 0.7 eV under the highest, and with nitrogen can put it further. Its conduction edge passes over up to as many empty levels that are spread over fewer than ten atoms.", "run_times": ["r²SCAN and HSE06 on the channel's crystal in our DFT code (4 atoms): 11 s on 16 vCPUs (Intel Xeon).", "melt, quench and vibrations of the glass with PET-MAD, 6 runs (105 atoms): 2,509 to 5,559 s each on 4 vCPUs (AMD EPYC).", "r²SCAN relaxation of the glass in our DFT code, 6 runs (105 atoms): 148 to 268 s each on 16 vCPUs (AMD EPYC, Intel Xeon).", "levels of the glass in our DFT code, once with HSE06 and twice with dielectric-dependent PBE0, 6 runs (105 atoms): 164 to 646 s each on 16 vCPUs (AMD EPYC, Intel Xeon).", "melt and quench of the insulator on the channel with PET-MAD, 10 runs (287 atoms): 1,121 to 1,244 s each on 16 vCPUs (AMD EPYC).", "r²SCAN relaxation of the stack in our DFT code, 10 runs (377 atoms): 334 to 867 s each on 16 vCPUs (AMD EPYC, Intel Xeon)."]}